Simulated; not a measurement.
{"formula": "Er2Co12P7", "space_group": "P-6", "property": "plasma frequency and Fermi velocity", "method": {"name": "r²SCAN", "program": "Our DFT code and BoltzTraP2 26.3.1", "known_error": "In our tests on 28 metals, its plasma frequencies missed the measured ones by 13% in the median and were mostly too high, most of all in the magnets Fe and FeSn, at 1.7 and 2.6 times the measured."}, "notes": ["BoltzTraP2 interpolated the bands from 120 irreducible k-points. The sums over the Fermi surface are at 300 K, without spin–orbit coupling. The plasma frequency is Drude's, unscreened. All electrons are taken to have one mean free path λ, which isn't calculated. Correlations that make electrons heavier are left out.", "These are the figures of the magnetic order that is given, and can change much with that order.", "The remaining notes are on the crystal's structure and ground state.", "Er is calculated as trivalent, with its 4f electrons held in the core, so their moment and levels are left out. Its PAW file is pslibrary's, regenerated with an added f projector that was set by agreement with VASP.", "r²SCAN puts the magnetic metals Cr, Fe and Co too low in energy beside many of their compounds, so one that has been made can seem unstable, most of all where that element is among its competing phases.", "r²SCAN can give a metal moments that are too large, or that the real one lacks, and can choose the wrong order."], "values": {"plasma_frequency_eV": 1.39, "rms_fermi_velocity_1e5_m_per_s": 1.47, "resistivity_times_mean_free_path_1e-16_ohm_m2": 39.9, "lowest_plasma_frequency_eV": 1.09, "highest_plasma_frequency_eV": 1.85, "resistivity_times_mean_free_path_along_best_axis_1e-16_ohm_m2": 21.6, "resistivity_times_mean_free_path_along_worst_axis_1e-16_ohm_m2": 69.1, "spin_polarisation_of_current_percent": 39}, "structure": {"cell": {"a": 8.901, "c": 3.573}, "sites": [["Er", "1a", 0, 0, 0], ["Er", "1d", "1/3", "2/3", 0.5], ["Co", "3j", 0.0993, 0.3933, 0], ["Co", "3j", 0.3937, 0.2144, 0], ["Co", "3k", 0.0489, 0.7668, 0.5], ["Co", "3k", 0.5385, 0.1061, 0.5], ["P", "1e", "2/3", "1/3", 0], ["P", "3j", 0.0761, 0.6299, 0], ["P", "3k", 0.2623, 0.0412, 0.5]], "relaxed_in": "r²SCAN", "starting_structure": "a calculated one from the Materials Project"}, "ground_state": {"method": "r²SCAN", "program": "our DFT code", "energy_above_hull_meV_per_atom": 1, "magnetic_order_without_4f_moments": "ferromagnetic"}, "notes_on_the_results": {"notes": ["The plasma frequency is 1.09 eV in the ab plane and 1.85 along c, with a root mean square of 1.39.", "The resistivity times λ is 69.1 × 10⁻¹⁶ Ω m² in the ab plane and 21.6 along c, with a harmonic mean of 39.9.", "The mean plasma frequency is 1.16 eV for the majority spin and 0.77 eV for the minority spin, which add in squares. In these sums the two spins have 0.26 and 0.14 states per eV and atom, with root-mean-square velocities of 1.52 and 1.36 × 10⁵ m/s. With one relaxation time, the current's spin polarisation is 39%, in favour of the majority spin."]}, "run_times": {"this_property": ["Our DFT code, r²SCAN single point with band energies, 3 runs (21 atoms, 504 k-points, spin-polarised): from 46 s (bands at 42 k-points) to 3.1 min (bands at 320 k-points) on 16 vCPUs (AMD EPYC), summing to 5.2 min.", "BoltzTraP2, band interpolation and Boltzmann transport, 2 runs (21 atoms, 18 bands): 6 s (42 irreducible k-points) and 6 s (120 irreducible k-points) on 4 vCPUs (AMD EPYC).", "Together these used 83 vCPU-minutes."]}}